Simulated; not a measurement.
{"formula": "Nb5Cr", "space_group": "Cmmm", "property": "magnetic ground state among collinear orders", "method": {"name": "r²SCAN", "program": "dft", "known_error": "On metals of V to Ni other than oxides and halides in our tests, it told rightly whether a magnet has a net moment or is an antiferromagnet in 82 of 96, made strong magnets' net moments 14% too large on average, and gave moments to 13 of 22 that have no magnetic order. Its competing phases and elements may have used any of our builds. Put on one zero, their energies agreed within 0.13 meV per atom in nine of ten, but about one magnetic run in fifty ended in another state."}, "notes": ["The moments are spins alone, and a site's is that within a sphere whose radius is about 0.4 of its atom's shortest bond.", "A label such as Nb2 counts that element's sites, in the structure's order.", "r²SCAN puts the magnetic metals Cr, Fe and Co too low in energy beside many of their compounds, so one that has been made can seem unstable, most of all where that element is among its competing phases.", "Plain r²SCAN's moments in the antiferromagnetic metals that we tested were about right where the measured ones are large, but 1 to 2 μB too high where those are about 2 μB or less. Plain r²SCAN also gives moments, small or large, to many metals that have no magnetic order."], "caution": "Some of these results are doubtful; see the notes after them.", "structure": {"cell": {"a": 4.593, "b": 13.827, "c": 3.256}, "sites": [["Nb", "2a", 0, 0, 0], ["Nb", "4i", 0, 0.3363, 0], ["Nb", "4j", 0, 0.1626, 0.5], ["Cr", "2c", 0.5, 0, 0.5]], "relaxed_in": "r²SCAN", "starting_structure": "a calculated one from the Alexandria database"}, "values": {"magnetic_order": "antiferromagnetic", "kind_of_order_is_decided_in_this_method": true, "net_moment_μB_per_formula_unit": 0.0, "site_moments_μB": {"Nb2": [0.22, -0.22], "Cr": [2.28, -2.28]}, "list_of_orders": [{"order": "the ground state's order (spins opposed in none of the Cr–Cr pairs at 3.26 Å, all at 4.58 Å and half at 7.29 Å)", "energy_meV_per_magnetic_atom": -22}, {"order": "spins opposed in none of the Cr–Cr pairs at 3.26 Å, none at 4.58 Å and all at 7.29 Å", "energy_meV_per_magnetic_atom": -6.3}, {"order": "spins opposed in none of the Cr–Cr pairs at 3.26 Å, half at 4.58 Å and 3/4 at 7.29 Å", "energy_meV_per_magnetic_atom": -6.3}, {"order": "spins opposed in half of the Cr–Cr pairs at 3.26 Å, all at 4.58 Å and half at 7.29 Å", "energy_meV_per_magnetic_atom": -1.7}, {"order": "parallel spins", "energy_meV_per_magnetic_atom": 0}, {"order": "spins opposed in all of the Cr–Cr pairs at 3.26 Å, none at 4.58 Å and none at 7.29 Å", "energy_meV_per_magnetic_atom": 7.8}]}, "ground_state": {"method": "r²SCAN", "program": "dft", "energy_above_hull_meV_per_atom": 90}, "notes_on_the_results": {"notes": ["By their coarse meshes of k-points, the list's energies can be several meV off.", "Spins are parallel out to 3.26 Å, and opposed in all of the Cr–Cr pairs at 4.59 Å and in all at 5.63 Å. The spins form alternating (110) layers, 4.4 Å apart.", "This is the lowest state found from 11 collinear starts. The list's distances and energies, per Cr, are from rougher runs with fewer k-points, on the structure relaxed from parallel spins. With the two compared states relaxed and with the full k-points, this state lies 22 meV per Cr below parallel spins. The list leaves out further states, from +9.0 up."]}}